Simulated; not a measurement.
{"formula": "Rb3USn2S6", "space_group": "C2/m", "property": "magnetic ground state among collinear orders", "method": {"name": "r²SCAN+rVV10", "program": "dft", "known_error": "On compounds of Ce, Yb and the actinides in our tests, it told rightly whether a magnet has a net moment or is an antiferromagnet in 29 of 41, and gave moments to 30 of 43 that have no magnetic order. Its competing phases and elements may have used any of our builds. Put on one zero, their energies agreed within 0.13 meV per atom in nine of ten, but about one magnetic run in fifty ended in another state."}, "notes": ["The moments are spins alone, and a site's is that within a sphere whose radius is about 0.4 of its atom's shortest bond.", "A label such as S1 counts that element's sites, in the structure's order.", "The values with spin–orbit coupling rest on a further run, with no atom moved and the spins started along c. All the others leave it out. A small change in an actinide's spin doesn't show that the coupling matters little.", "A partly filled 5f shell has several states in r²SCAN, and a calculation can end in one that is up to 0.1 eV per atom above the lowest, with another gap and another ranking of the magnetic orders.", "The moments on uranium are the spins alone, without the orbital moment, which opposes the spin and is usually as large or larger. The real moments on uranium, and their order, may be quite different, or they may vanish.", "r²SCAN puts the filled 5f levels of uranium too high and the empty ones too low, so the real gap may be much wider than r²SCAN's.", "With spin–orbit coupling a gap in r²SCAN+rVV10 is usually too narrow, so it needn't be nearer the real one than the gap without."], "caution": "Some of these results are doubtful; see the notes after them.", "values": {"magnetic_order": "antiferromagnetic", "kind_of_order_is_decided_in_this_method": true, "net_moment_μB_per_formula_unit": 0.0, "site_moments_μB": {"U": [1.25, -1.25], "S1": [0.05, -0.05], "S2": [0.05, -0.05]}, "with_spin_orbit": {"sizes_of_spin_moments_μB": {"U": 1.12}}, "without_it_on_the_same_k_points": {"sizes_of_spin_moments_μB": {"U": 1.25}}, "list_of_orders": [{"order": "the ground state's order (spins opposed in half of the U–U pairs at 7.25 Å, all at 7.26 Å and none at 7.78 Å)", "energy_meV_per_magnetic_atom": -2.4}, {"order": "spins opposed in half of the U–U pairs at 7.25 Å, all at 7.26 Å and all at 7.78 Å", "energy_meV_per_magnetic_atom": -2.4}, {"order": "spins opposed in all of the U–U pairs at 7.25 Å, none at 7.26 Å and none at 7.78 Å", "energy_meV_per_magnetic_atom": -2.2}, {"order": "spins opposed in all of the U–U pairs at 7.25 Å, none at 7.26 Å and all at 7.78 Å", "energy_meV_per_magnetic_atom": -2.2}, {"order": "parallel spins", "energy_meV_per_magnetic_atom": 0}]}, "structure": {"cell": {"a": 7.264, "b": 12.543, "c": 7.78, "beta": 107.93}, "sites": [["Rb", "2a", 0, 0, 0], ["Rb", "4g", 0, 0.3232, 0], ["U", "2d", 0, 0.5, 0.5], ["Sn", "4h", 0, 0.1653, 0.5], ["S", "4i", 0.2593, 0, 0.6965], ["S", "8j", 0.2176, 0.3462, 0.6922]], "relaxed_in": "r²SCAN+rVV10", "starting_structure": "a calculated one from the Alexandria database"}, "ground_state": {"method": "r²SCAN+rVV10", "program": "dft", "energy_above_hull_meV_per_atom": 5}, "notes_on_the_results": {"notes": ["By their coarse meshes of k-points, the list's energies can be several meV off.", "Spins are opposed in half of the U–U pairs at 7.25 Å and in all at 7.26 Å. The spins form alternating (110) layers, 6.1 Å apart. With its spins parallel, the net moment is 1.00 μB per formula unit, which counts the spin outside the spheres too.", "This is the lowest state found from seven collinear starts. The list's distances and energies, per U, are from rougher runs with fewer k-points, on the structure relaxed from parallel spins. With the full k-points, and relaxed only where that promised a gain, this state lies 2.3 meV per U below parallel spins. Relaxing this order promised next to no gain, so its structure is the one to which the parallel start relaxed. The list leaves out further states, from −0.1 up."]}}